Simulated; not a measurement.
{"formula": "Ni2HfSn", "space_group": "Fm-3m", "property": "sound speeds, the Debye temperature, and rough estimates of the thermal conductivity", "method": {"name": "Christoffel's equation for sound, starting from the crystal as relaxed in LDA", "program": "dft", "run_in": "LDA", "by_quantity": ["Debye temperature, longitudinal speed of sound, transverse speed of sound: LDA, from the elastic constants"], "in_general": "The elastic constants, from strained cells in the ground state's own method, give the speeds and the Debye temperature. Cahill's model gives the conductivity of a glass, and Slack's formula a rough one for the crystal, with no scattering calculated and the anharmonicity guessed from Poisson's ratio. In our test on 51 measured crystals, with r²SCAN's elastic constants, Slack's was typically off by a factor of 2.6, either way. The ground state's own program gives the stresses. Our own scripts fit the elastic constants to them, and apply the published formulas."}, "structure": {"cell": {"a": 6.137}, "sites": [["Ni", "8c", 0.25, 0.25, 0.25], ["Hf", "4a", 0, 0, 0], ["Sn", "4b", 0.5, 0.5, 0.5]], "relaxed_in": "LDA", "starting_structure": "a measured one from the Crystallography Open Database"}, "values": {"longitudinal_sound_speed_of_a_polycrystal_in_km/s": 4.68, "shear_sound_speed_of_a_polycrystal_in_km/s": 2.17, "Debye_mean_of_the_sound_speeds_in_km/s": 2.4, "highest_sound_speed_in_any_direction_in_km/s": 5.04, "lowest_sound_speed_in_any_direction_in_km/s": 1.55, "acoustic_impedance_of_a_polycrystal_in_MRayl": 55.7, "Debye_temperature_from_the_elastic_constants_in_K": 294, "least_lattice_thermal_conductivity_at_300_K_by_Cahill's_model_in_W/(m_K)": 0.77, "lattice_thermal_conductivity_at_300_K_by_Slack's_formula_in_W/(m_K)": null}, "notes_on_the_results": {"notes": ["Sound, from the elastic constants by the DFT code's LDA: in a polycrystal 4.68 km/s lengthwise and 2.17 in shear, from a bulk modulus of 186 GPa, a shear modulus of 56.0 GPa and a density of 11.91 g/cm³. Its acoustic impedance is 55.7 MRayl.", "The three waves' speeds in km/s are 4.34, 2.71 and 2.71 along a. Over all directions they range from 1.55 to 5.04.", "Debye temperature: 294 K, from a mean speed of 2.40 km/s, which is over the single crystal's directions and weights the slowest waves most.", "Cahill's model gives 0.77 W/(m K) at 300 K for the conductivity that its lattice would have as a glass, which is roughly the least that it could have.", "In LDA it is a metal, whose electrons carry and scatter heat, so Slack's estimate is left out."]}, "run_times": {"this_calculation": ["LDA relaxation in a fixed cell for the elastic constants, 2 runs (4 atoms, 17×17×17 k-mesh, 3 steps): 29 to 38 s each on 16 vCPUs."]}}